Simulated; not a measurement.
{"formula": "CuAlTe2", "space_group": "Pm", "property": "dielectric response", "method": {"name": "r²SCAN perturbation theory for the field, and r²SCAN+rVV10 finite displacements for the vibrations, at 0 K", "program": "dft"}, "notes": ["In our tests on crystals that have gaps under 1.5 eV and no Pb or Bi, the electronic permittivity was up to 40% off.", "Our six compounds of Cu had electronic permittivities 15 to 38% too high.", "The indices and the reflectance, at normal incidence, hold well below the gap and above the vibrations, and the polarisability is by Clausius and Mossotti's relation. A single permittivity is a mean over directions, and the single index and the reflectance follow from the mean electronic permittivity. The principal indices are listed lowest first, and the birefringence is their spread.", "Tensors have x along a and y in the plane of a and b, and a Born tensor is that of the atom at its site's listed position, with a row for each direction of the field. An element's sites are numbered in the structure's order.", "The listed frequencies are harmonic, at Γ and transverse, with each degenerate set given once. Stability away from Γ wasn't calculated.", "The static permittivity is for a cell that keeps its shape, so it leaves out any part from a piezoelectric strain.", "The values leave out spin–orbit coupling.", "The remaining notes are on the crystal's structure and ground state.", "r²SCAN+rVV10 puts Cu's and Ag's filled d levels too high, so such a compound's gap is typically 0.6 to 1.1 eV too narrow, and can close.", "With spin–orbit coupling a gap in r²SCAN+rVV10 is usually too narrow, so it needn't be nearer the real one than the gap without."], "caution": "Some of these results are doubtful; see the notes after them.", "values": {"static_permittivity": 10.3, "electronic_permittivity": 7.66, "ionic_permittivity": 2.65, "refractive_index": 2.77, "principal_refractive_indices": [2.578, 2.848, 2.869], "birefringence": 0.291, "reflectance_below_the_gap": 0.22, "electronic_polarisability_Å3_per_formula_unit": 17.4, "static_permittivity_tensor": [[12.0, 0, -0.26], [0, 12.1, 0], [-0.26, 0, 6.91]], "electronic_permittivity_tensor": [[8.2, 0, -0.22], [0, 8.11, 0], [-0.22, 0, 6.68]], "born_charges_e": [{"site": "Cu", "mean": 0.49, "tensor": [[0.52, 0, 0.06], [0, 0.51, 0], [0, 0, 0.44]]}, {"site": "Al", "mean": 2.29, "tensor": [[2.91, 0, -0.03], [0, 2.91, 0], [-0.11, 0, 1.05]]}, {"site": "Te1", "mean": -1.4, "tensor": [[-1.38, 0, -0.02], [0, -2.06, 0], [-0.01, 0, -0.75]]}, {"site": "Te2", "mean": -1.38, "tensor": [[-2.05, 0, -0.01], [0, -1.36, 0], [0.12, 0, -0.75]]}], "infrared_active_frequencies_cm-1": [21, 36, 119, 125, 145, 153, 258, 258, 351], "permittivity_that_each_adds": [0.24, 0.16, 0.27, 0.3, 0.05, 0.0, 0.78, 0.78, 0.07], "other_optical_frequencies_cm-1": [], "highest_polar_longitudinal_frequency_cm-1": 356}, "measured": ["Measured on CuAlTe2 (chalcopyrite, I-42d): refractive index 3.3."], "structure": {"cell": {"a": 4.091, "b": 4.085, "c": 6.309, "beta": 90.81}, "sites": [["Cu", "1a", 0, 0, 0], ["Al", "1b", 0.4561, 0.5, 0.9987], ["Te", "1a", 0.4845, 0, 0.7301], ["Te", "1b", 0.9565, 0.5, 0.2677]], "relaxed_in": "r²SCAN+rVV10", "starting_structure": "a calculated one from the Alexandria database"}, "ground_state": {"method": "r²SCAN+rVV10", "program": "dft", "energy_above_hull_meV_per_atom": 55, "magnetic_order": "none"}, "notes_on_the_results": {"notes": ["Light that passes straight through the layers has indices of 2.848 and 2.863, which differ by 0.014. The least direct gap is only 1.11 eV in r²SCAN, whose gaps are usually too narrow, so the electronic permittivity and the figures that follow from it may be too large. In our tests r²SCAN's ε∞ was 7% above measurement in GaAs, but 29% in Cu₂O, whose band edge has d states.", "For a field straight across the layers the static permittivity is 6.91. Of the 2.65 that the ions add to the mean permittivity, 0.78 comes from the vibration at 258 cm⁻¹ (kinetic energy 85% Al and 14% Te), 0.78 from that at 258 cm⁻¹ (85% Al and 14% Te) and 0.30 from that at 125 cm⁻¹ (55% Cu and 44% Te). The lowest vibration that adds 0.1 or more is at 21 cm⁻¹ (68% Te and 26% Cu), and adds 0.24. The polar vibrations' mean frequency, weighted by what each adds and taken over inverse squares, is 61 cm⁻¹.", "The lowest optical vibration's kinetic energy is 68% Te and 26% Cu, and the highest one's 86% Al and 13% Te.", "The stiffness against its softest strain is too small, or too uncertain, to tell whether the structure is mechanically stable.", "The remaining notes are on the crystal's structure and ground state.", "The crystal lies 55 meV per atom above another structure of this formula, a measured one (COD 1542203) in space group I-42d."], "on_the_method": {"known_error": "In our tests against measurements, in r²SCAN, electronic permittivities over 5, in transition metals' compounds, were typically 16% too high (12 crystals), and static ones under 20 in those compounds were 13% off (10, mostly measured at room temperature)."}}, "run_times": {"this_property": ["r²SCAN+rVV10 finite-difference Γ-point phonons with their ground state (4 atoms, 216 k-points): 34 s on 16 vCPUs (AMD EPYC).", "r²SCAN DFPT permittivity and Born charges with their ground state (4 atoms, 216 k-points, 1,000-point k-mesh for the density and further k-points of its own for the field's response): 34 s on 16 vCPUs (AMD EPYC).", "Together these used 18 vCPU-minutes."]}}